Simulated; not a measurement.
{"formula": "Ag2CdSiTeS3", "space_group": "Cm", "property": "second-order optical susceptibility", "method": {"name": "r²SCAN perturbation theory to third order, for the electrons at low frequency with the ions held", "program": "The DFT code, with our own scripts for the figures over directions", "known_error": "In our tests on CdTe, ZnGeP₂, GaAs and ZnO, whose gaps in r²SCAN are under 1.5 eV, the largest entries were 1.2, 1.2, 1.35 and 3.2 times those measured with infrared light (ZnO's by Zu et al., arXiv:2304.14532), and a smaller entry was far rougher."}, "notes": ["The response has local fields but no excitons, and keeps r²SCAN's own gap, which is about 1.0 eV on its k-mesh, though a mesh can miss the band edges.", "d is half of χ⁽²⁾, in Voigt's notation with x along a, y along b and z normal to both. Symmetry, and Kleinman's at low frequency, gives the entries that aren't listed, and all change sign in the inverted crystal.", "A powder's d is Kurtz and Perry's root mean square over orientations, which ignores phase matching. The largest d is a size, without its sign.", "The values leave out spin–orbit coupling.", "The remaining notes are on the crystal's structure and ground state.", "r²SCAN puts Cu's and Ag's filled d levels too high, so such a compound's gap is typically 0.6 to 1.1 eV too narrow, and can close."], "values": {"powder_d_pm_per_V": 21.1, "largest_d_with_pump_and_harmonic_polarised_alike_pm_per_V": 48.0, "light_polarised_for_that_d": "at θ = 48° from z and φ = 0° from x", "d_pm_per_V": {"d31": 24.2, "d13": 14.7, "d11": 9.21, "d33": 9.01, "d12": 3.62, "d32": 3.07}, "refractive_indices_for_light_polarised": {"along b": 2.531, "at θ = 42° from z and φ = 180° from x": 2.575, "at θ = 48° from z and φ = 0° from x": 2.646}, "miller_ratio_pm_per_V": 0.115}, "structure": {"cell": {"a": 8.236, "b": 7.94, "c": 7.135, "beta": 123.92}, "sites": [["Ag", "4b", 0, 0.2085, 0], ["Cd", "2a", 0.4714, 0, 0.4702], ["Si", "2a", 0.9532, 0, 0.4617], ["Te", "2a", 0.3198, 0, 0.7367], ["S", "2a", 0.8454, 0, 0.6725], ["S", "4b", 0.3625, 0.2832, 0.2453]], "relaxed_in": "r²SCAN", "starting_structure": "a calculated one from the Open Quantum Materials Database"}, "ground_state": {"method": "r²SCAN", "program": "dft", "energy_above_hull_meV_per_atom": 72, "magnetic_order": "none"}, "notes_on_the_results": {"notes": ["Miller's ratio is the powder's d over the cube of the mean linear susceptibility. The run bounds its own numerical error at 0.08 pm/V in an entry of d."]}, "run_times": {"this_property": ["r²SCAN DFPT Raman tensors and χ⁽²⁾ with their ground state (8 atoms, 4×4×4 k-mesh, 800-point k-mesh for the density and further k-points of its own for the field's response): 8.3 min on 16 vCPUs (AMD EPYC)."]}}